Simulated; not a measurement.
{"formula": "Pt4Ag5", "space_group": "Cm", "property": "relaxed structure and formation energy", "method": {"name": "r²SCAN", "program": "dft", "known_error": "On alloys and other crystals with few anions or none in our tests, it missed measured formation enthalpies by 0.05 eV per atom and volumes by 1.5% on average. Its competing phases and elements may have used any of our builds. Put on one zero, their energies agreed within 0.13 meV per atom in nine of ten, but about one magnetic run in fifty ended in another state."}, "notes": ["A learned potential took the relaxation's first steps, and DFT finished it. No distortion of lower symmetry was looked for, except any that an order of spins or orbitals brings, so the crystal may be unstable against one.", "The values with spin–orbit coupling rest on a further run, with no atom moved. All the others leave it out.", "The hull is built from a list of measured and predicted phases of these elements, in the same method. Most of those were relaxed by a learned potential and then loosely by DFT, which in a few left the potential's cell as it was.", "In our tests the cohesive energies of 22 transition metals missed by 0.4 eV per atom on average, and a compound carries its elements' errors in proportion.", "The states at the Fermi level are averaged over about 0.1 eV.", "A label such as Pt1 counts that element's sites, in the structure's order.", "The formation energy is relative to fcc Pt and fcc Ag.", "Our list of phases has no other structure of this formula, so none was compared."], "values": {"formation_energy_eV_per_atom": -0.024, "energy_above_hull_meV_per_atom": 50, "cohesive_energy_eV_per_atom": 4.14, "band_gap_eV": 0.0, "states_at_fermi_level_per_eV_per_atom": 0.67, "unenhanced_sommerfeld_coefficient_mJ_per_K2_per_mol_of_atoms": 1.58, "density_g_per_cm3": 15.01, "volume_Å3_per_atom": 16.23, "magnetic_order": "none", "formation_energy_with_spin_orbit_eV_per_atom": -0.015, "band_gap_with_spin_orbit_eV": 0.0, "states_at_fermi_level_with_spin_orbit_per_eV_per_atom": 0.62, "dimensions_of_bonding": 3, "is_polar": true, "nearest_neighbours_Å": {"Pt–Pt": 2.76, "Ag–Ag": 2.78, "Pt–Ag": 2.8}, "neighbours": {"Pt1": "4 Pt (2 at 2.78 and 2 at 2.81 Å) and 8 Ag at 2.80 to 2.89 Å [cuboctahedron]", "Pt2": "7 Pt (4 at 2.76, 2 at 2.81 and 1 at 2.82 Å) and 5 Ag (4 at 2.88 and 1 at 2.91 Å) [cuboctahedron]", "Pt3": "8 Pt at 2.76 to 2.91 Å and 4 Ag (2 at 2.84 and 2 at 2.85 Å) [cuboctahedron]", "Pt4": "9 Pt at 2.76 to 2.91 Å and 3 Ag (1 at 2.82 and 2 at 2.85 Å) [cuboctahedron]", "Ag1": "9 Ag at 2.79 to 2.92 Å and 3 Pt (2 at 2.87 and 1 at 2.89 Å) [cuboctahedron]", "Ag2 and Ag3": "10 Ag at 2.78 to 2.94 Å and 2 Pt at 2.86 to 2.88 Å [cuboctahedron]", "Ag4": "8 Pt at 2.80 to 2.85 Å and 4 Ag (2 at 2.81 and 2 at 2.87 Å) [cuboctahedron]", "Ag5": "7 Ag at 2.78 to 2.92 Å and 5 Pt (2 at 2.84, 2 at 2.88 and 1 at 2.91 Å) [cuboctahedron]"}, "lowest_mixture_of_other_formulas": [{"formula": "PtAg", "space_group": "R-3m", "share_of_atoms": 0.667, "formation_energy_eV_per_atom": -0.082, "structure_is_from": "the Materials Project"}, {"formula": "PtAg2", "space_group": "P-3m1", "share_of_atoms": 0.333, "formation_energy_eV_per_atom": -0.057, "structure_is_from": "Alexandria"}], "energy_above_that_mixture_meV_per_atom": 50}, "structure": {"cell": {"a": 9.441, "b": 2.808, "c": 11.796, "beta": 110.95}, "sites": [["Pt", "2a", 0, 0, 0], ["Pt", "2a", 0.0955, 0, 0.4256], ["Pt", "2a", 0.3275, 0, 0.3268], ["Pt", "2a", 0.5565, 0, 0.2147], ["Ag", "2a", 0.2209, 0, 0.8818], ["Ag", "2a", 0.4421, 0, 0.7765], ["Ag", "2a", 0.655, 0, 0.6513], ["Ag", "2a", 0.7777, 0, 0.1055], ["Ag", "2a", 0.876, 0, 0.5466]], "relaxed_in": "r²SCAN", "before_relaxation": {"source": "a calculated one from the Alexandria database", "space_group": "Cm", "cell": {"a": 9.532, "b": 2.851, "c": 11.883, "beta": 111.37}, "sites": [["Pt", "2a", 0, 0, 0], ["Pt", "2a", 0.0937, 0, 0.4233], ["Pt", "2a", 0.3265, 0, 0.3254], ["Pt", "2a", 0.5565, 0, 0.2143], ["Ag", "2a", 0.2208, 0, 0.8814], ["Ag", "2a", 0.4416, 0, 0.7757], ["Ag", "2a", 0.6543, 0, 0.65], ["Ag", "2a", 0.7775, 0, 0.1049], ["Ag", "2a", 0.8746, 0, 0.5446]]}}, "notes_on_the_results": {"notes": ["The relaxed crystal is itself among the listed phases, one from Alexandria.", "No lower state came from starting with parallel or opposed spins. The first, coarse run had moments, which died in the relaxation."]}, "run_times": {"relaxation_and_ground_state": ["The learned potential PET-MAD, first guess at the structure, which DFT may not use (9 atoms): 12 s on 4 vCPUs (Intel Xeon).", "r²SCAN single point, 10 runs (9 atoms): from 24 s (240 k-points, light settings) to 58 s (216 k-points, spin-polarised, light settings) on 4 vCPUs (Intel Xeon), summing to 7.3 min.", "r²SCAN single point, 3 runs: from 24 s (18 atoms, 120 k-points, spin-polarised, light settings) to 78 s (18 atoms, 150 k-points, spin-polarised, light settings) on 16 vCPUs, summing to 2.4 min.", "r²SCAN relaxation, 2 runs (9 atoms, 324 k-points, spin-polarised, 6 steps): 99 s to 1.8 min each on 16 vCPUs (Intel Xeon).", "r²SCAN single point with band energies (9 atoms, 405 k-points, bands at 462 k-points): 41 s on 16 vCPUs (Intel Xeon).", "r²SCAN single point with density of states (9 atoms, 144 k-points, 1,152-point k-mesh for the density of states): 26 s on 16 vCPUs (Intel Xeon).", "r²SCAN+SOC single point with density of states (9 atoms, 144 k-points, 1,152-point k-mesh for the density of states): 86 s on 16 vCPUs (Intel Xeon).", "Together these used 2.7 vCPU-hours."]}}